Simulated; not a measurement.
{"formula": "Ta2C", "space_group": "P-3m1", "property": "dilute substitutional solute", "of": {"solute": "Sr", "on_the_site_of": "Ta"}, "method": {"name": "r²SCAN supercell, relaxed in a fixed cell and corrected for its strain", "program": "dft", "known_error": "In pure non-magnetic metals, plain r²SCAN missed 22 measured heats of solution by 0.13 eV on average and up to 0.5, 32 changes of volume by 0.6 Å³ and up to 3.8, with transition metals' the worst, and 18 bindings with a vacancy by 0.07 eV and up to 0.2, and all three heats at saturation were 0.3 to 0.7 eV too high; no compound was checked."}, "notes": ["One atom of Sr took the place of one of Ta in a supercell of 54 atoms that repeats every 9.3 Å, and the atoms were relaxed in the fixed cell.", "No site between the atoms was calculated. Each relaxation kept its starting symmetry, so a lower form with less would have been missed. Zero-point motion and the entropy of vibrations are left out.", "The values leave out spin–orbit coupling."], "caution": "The crystal's structure or ground state is in some doubt; see the notes after the results.", "values": {"replaces": "Ta", "heat_of_solution_from_its_element_eV": 5.17, "chemical_potential_of_the_replaced_atom_for_that_heat_from_its_element_eV": -0.64, "heat_of_solution_at_saturation_eV": 5.17, "change_of_volume_Å3_per_solute_atom": 9.7, "strongest_binding_with_a_neighbouring_vacancy_that_is_not_rare_at_that_chemical_potential_eV": 1.23, "that_vacancy_is_of": "C"}, "structure": {"cell": {"a": 3.11, "c": 4.943}, "sites": [["Ta", "2d", "1/3", "2/3", 0.2534], ["C", "1a", 0, 0, 0]], "relaxed_in": "r²SCAN", "starting_structure": "a measured one from the Crystallography Open Database"}, "ground_state": {"method": "r²SCAN", "program": "dft", "energy_above_hull_meV_per_atom": 0, "magnetic_order": "none"}, "notes_on_the_results": {"notes": ["Its heat of solution on Ta is 5.17 eV, counted from fcc Sr (space group Fm-3m, ferromagnetic in r²SCAN, unlike the real metal; the moments lower it by about 8 meV per atom). That is for the growth of the host that favours the solute most, with a chemical potential, counted from the element at 0 K, of −0.64 eV for Ta, in equilibrium with solid Ta₄C₃ from our own calculations. None of the compounds of Sr that were calculated would form first in that growth, so the heat at saturation is the same. The higher that is, the less dissolves there. The other elements' sites weren't calculated, and may be cheaper.", "Relaxing moves the nearest atoms: 3 C by 0.10 Å outwards on average. By the cell's stress and the host's bulk modulus, each atom of Sr would swell the crystal by 9.7 Å³, or 70% of a mean atom's volume. For the fixed cell's strain, 0.07 eV has been taken off its energy there. For so large a misfit, larger cells changed the heats by up to 0.2 eV in our tests. The Sr itself has next to no moment. The cell has a net moment of 0.58 μB. The heat is that of this magnetic state, though a real metal may screen such moments, and the functional may overstate them.", "Its binding energy with a vacancy of C at 2.19 Å is 1.23 eV, so they attract. There the Sr, which is on Ta, moves 0.21 Å towards the empty site. With other neighbours it is 2.79 eV for Ta at 3.03 Å, 0.55 eV for Ta at 3.11 Å and −0.66 eV for Ta at 3.08 Å. Each is counted from the solute and the vacancy in cells of their own, with every cell corrected for its strain. A lone vacancy takes 2.69 eV on C and 4.81 eV on Ta, in the growth for which the heat of solution is given. A kind that takes over 0.3 eV more than the cheapest is rare, and its binding doesn't count.", "The remaining notes are on the crystal's structure and ground state.", "Learned potentials relaxed some other structures of this formula and put them higher, and DFT didn't calculate them, so one may still be lower."]}, "run_times": {"this_property": ["Choice of a supercell: 4 s on 16 vCPUs (Intel Xeon).", "r²SCAN single point, 3 runs (3 atoms, 4,374 k-points): 35 to 93 s each on 4 vCPUs, summing to 2.8 min.", "r²SCAN single point, 14 runs: from 26 s (53 atoms, 3×3×3 k-mesh, spin-polarised) to 10 min (53 atoms, 243 k-points, spin-polarised) on 16 vCPUs (AMD EPYC), summing to 39 min.", "r²SCAN relaxation in a fixed cell, 16 runs (3×3×3 k-mesh): from 18 s (54 atoms, 4 steps) to 2.2 min (53 atoms, 8 steps) on 16 vCPUs, summing to 16 min.", "Together these used 15 vCPU-hours.", "Its runs, timed or not, include those on the perfect crystal, but not any shared ones behind its elements' energies and its competing phases."]}}